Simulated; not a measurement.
{"formula": "Fe5Si3", "space_group": "P6_3/mcm", "property": "Raman spectrum", "method": {"name": "harmonic modes at Γ, from force constants by displacements in r²SCAN", "program": "The DFT code, with our own scripts for the modes and their symmetries", "known_error": "In our tests on 8 metals, half of 23 measured Raman lines were met within 2.1%, but three were 13 to 15% off."}, "notes": ["The lines' areas aren't calculated.", "The magnetic order has less symmetry than the atoms, and the modes are averaged over its domains, so any splitting that it causes is left out.", "Scattering by magnons is left out.", "The k-points can move a metal's low modes far: in our tests a denser mesh raised one by half in one metal, and made a large imaginary one real in another.", "The remaining notes are on the crystal's structure and ground state.", "r²SCAN puts the magnetic metals Cr, Fe and Co too low in energy beside many of their compounds, so one that has been made can seem unstable, most of all where that element is among its competing phases.", "r²SCAN can give a metal moments that are too large, or that the real one lacks, and can choose the wrong order."], "caution": "Some of these results are doubtful; see the notes after them.", "structure": {"cell": {"a": 6.72, "c": 4.671}, "sites": [["Fe", "4d", "1/3", "2/3", 0], ["Fe", "6g", 0.2343, 0, 0.25], ["Si", "6g", 0.6011, 0, 0.25]], "relaxed_in": "r²SCAN", "starting_structure": "a measured one from the Crystallography Open Database"}, "values": {"lines_allowed_by_symmetry": 10, "strongest_line_cm-1": null, "strongest_line_percent_of_area": null, "strongest_line_efficiency_1e-9_per_cm_per_sr": null, "total_efficiency_1e-9_per_cm_per_sr": null, "lines": [{"frequency_cm-1": 127, "symmetry": "E1g", "kinetic_energy_and_motion": "Fe 91%"}, {"frequency_cm-1": 147, "symmetry": "E2g", "kinetic_energy_and_motion": "Fe 99%"}, {"frequency_cm-1": 162, "symmetry": "A1g", "kinetic_energy_and_motion": "Fe 92%"}, {"frequency_cm-1": 164, "symmetry": "E2g", "kinetic_energy_and_motion": "Fe 79%, Si 21%"}, {"frequency_cm-1": 207, "symmetry": "E1g", "kinetic_energy_and_motion": "Fe 72%, Si 28%"}, {"frequency_cm-1": 267, "symmetry": "E2g", "kinetic_energy_and_motion": "Fe 95%"}, {"frequency_cm-1": 337, "symmetry": "E1g", "kinetic_energy_and_motion": "Si 63%, Fe 37%; stretches Fe–Si"}, {"frequency_cm-1": 367, "symmetry": "A1g", "kinetic_energy_and_motion": "Si 92%; stretches Fe–Si"}, {"frequency_cm-1": 397, "symmetry": "E2g", "kinetic_energy_and_motion": "Si 80%, Fe 20%; stretches Fe–Si"}, {"frequency_cm-1": 423, "symmetry": "E2g", "kinetic_energy_and_motion": "Si 93%; stretches Fe–Si"}], "optical_modes_by_where_symmetry_allows_them": {"Raman": "2A1g + 3E1g + 5E2g", "infrared": "2A2u + 4E1u", "neither Raman nor infrared": "3A2g + B1g + 3B1u + 2B2g + 2B2u + 3E2u"}}, "ground_state": {"method": "r²SCAN", "program": "dft", "energy_above_hull_meV_per_atom": 6, "magnetic_order": "antiferromagnetic"}, "notes_on_the_results": {"notes": ["In r²SCAN the crystal has no gap, so any laser would be in resonance.", "The lowest frequency is too near zero to tell whether the crystal would distort, since for such a vibration a real one under 40 cm⁻¹ can't be told from an imaginary one.", "An imaginary mode, B1u at 32i cm⁻¹, isn't Raman-active, and so isn't among the lines.", "Its harmonic spectrum, by frozen waves, has a mode of 164i cm⁻¹ at M, so the crystal may distort at 0 K, and all of this is for the undistorted structure. r²SCAN can invent an imaginary mode in a magnetic metal: in our test it gave a stable ferromagnet (hcp Co) a large one, in two programs.", "The remaining notes are on the crystal's structure and ground state.", "In its magnetic order, a distortion strains the crystal by up to 1.2% and shifts atoms by up to 0.09 Å, which is averaged out in the structure that is given."]}, "run_times": {"this_property": ["r²SCAN finite-difference Γ-point phonons with their ground state (32 atoms, 240 k-points, spin-polarised): 3.8 h on 16 vCPUs (AMD EPYC)."]}}